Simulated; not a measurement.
{"formula": "Sc3TiTa3N8", "space_group": "R-3m", "property": "optical response and colour of a metal", "method": {"name": "r²SCAN", "program": "dft", "known_error": "In our tests on 21 metals, its reflectance near 633 nm missed the measured one by 4 percentage points in the median, but by 19 to 28 in copper, TiN and AuAl₂, and in an earlier test by 38 in VN."}, "notes": ["The spectrum is that of independent particles, without local fields or spin–orbit coupling. The free electrons' damping isn't calculated, but taken as 0.1 eV. The transitions between bands are smeared by 0.1 eV, and their lifetimes, which would smooth peaks and dips, are left out.", "A reflectance is a flat surface's at normal incidence, and the colour is that of its mirror reflection in daylight. They and ε are means over polarisations. The film is free-standing and has that mean ε, and the sunlight is AM1.5G. The sphere is far smaller than the wavelength, and a value for a range is a mean over photon energy. The dip is the lowest clear local minimum from 390 to 750 nm, and its place is only rough.", "The lowest plasmon is taken as the first energy at which ε₁ rises through zero with an ε₂ under 2, or under 5 if that zero is sharp. The strongest peak of energy loss can lie far higher."], "structure": {"cell": {"a": 6.133, "c": 15.44}, "sites": [["Sc", "9d", 0.5, 0, 0.5], ["Ti", "3a", 0, 0, 0], ["Ta", "9e", 0.5, 0, 0], ["N", "6c", 0, 0, 0.2514], ["N", "18h", 0.162, 0.838, 0.0758]], "relaxed_in": "r²SCAN", "starting_structure": "a calculated one from the Alexandria database"}, "values": {"unscreened_plasma_energy_of_free_electrons_eV": 4.83, "least_unscreened_plasma_energy_over_polarisations_eV": 4.0, "polarisation_of_plasmon_and_onset": "across c", "lowest_plasmon_eV": 2.12, "interband_onset_eV": null, "width_of_clear_window_above_plasmon_eV": 0.0, "reflectance_percent": {"450 nm": 29, "550 nm": 17, "633 nm": 52, "650 nm": 56}, "permittivity_at_633_nm": {"ε1": -3.4, "ε2": 4.9}, "dip_in_reflectance": {"wavelength_nm": 540, "reflectance_percent": 17}, "interband_ε2": {"0.5 eV": 32, "0.75 eV": 18, "1 eV": 8.1, "1.25 eV": 7.5, "1.5 eV": 9.9, "2 eV": 4.0, "3 eV": 8.3, "5 eV": 5.4}, "plasmonic_quality_−ε1/ε2_at_633_nm": 0.68, "colour_CIELAB": {"L*": 57, "a*": 32, "b*": -5, "C*": 33}, "sunlight_absorbed_by_an_opaque_piece_percent": 47, "daylight_through_a_10_nm_film_percent": 70, "width_of_hyperbolic_range_eV": 0.0, "absorption_of_a_small_sphere_in_water_um2_per_um3": {"400 to 700 nm": 24, "700 to 1350 nm": 11}, "mean_interband_ε2_from_800_to_2500_nm": 14}, "ground_state": {"method": "r²SCAN", "program": "dft", "energy_above_hull_meV_per_atom": 62, "magnetic_order": "none"}, "notes_on_the_results": {"notes": ["The free electrons' plasma energy is 4.83 eV (5.2 across c and 4.0 along c). The plasmon is given for light polarised across c, where the crystal conducts best. With the transitions between bands, the lowest plasmon lies at 2.12 eV, where that polarisation's ε₁ rises through zero and ε₂, with the free electrons' part, is 2.1. With such a loss a zero counts only if its width is under a fifth of its energy, and this one's width is 0.22 eV, which depends on the assumed damping. By axis, the lowest plasmons are: 2.12 eV across c and 1.13 eV along c.", "Up to 8 eV, the mean ε₂ of the transitions between bands has local peaks of 9.9 at 1.5 eV, 8.3 at 3.0 eV and 10 at 7.1 eV. For light polarised across c, the ε₂ of the transitions between bands is already over 1 at 0.3 eV, the lowest energy that is looked at, so no onset is given. It is over 1 at the plasmon, so no clear window, in which it would stay under 1, opens there.", "Between 0.5 and 5 eV, a small sphere of it in water absorbs with its most prominent peak at 1.97 eV, where its cross-section for each volume is 52 μm² per μm³ and ε is −2.6 + 2.9i for the polarisation that absorbs most. The sphere's plasmon needs ε₁ near −3.5 and a small ε₂.", "From 1.14 eV to 1.64 eV, ε₁ is negative for one polarisation and positive for another, and that is the widest of several such stretches. But to count as hyperbolic it has to be larger in size than ε₂ in both, and no such range is 0.05 eV wide. Within that stretch it comes nearest at 1.24 eV, where ε is −15 + 9.1i across c and 6.1 + 7.5i along c."]}, "run_times": {"this_property": ["r²SCAN single point with independent-particle optics (15 atoms, 7×7×7 k-mesh, 154 bands, k·p interpolation between the k-points): 2.8 min on 4 vCPUs (Intel Xeon)."]}}